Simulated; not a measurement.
{"formula": "La2Au2SnSi", "space_group": "P3m1", "property": "Mössbauer parameters", "of": {"nucleus": "197Au"}, "method": {"name": "r²SCAN", "program": "dft", "known_error": "Those of linear gold(I) were 11 to 38% too small, and those of square-planar gold(III) up to 1.9 mm/s off, most of all where the measured one is near zero."}, "notes": ["Spin–orbit coupling is left out, which can move the gradients at and beside Au and Sn. In our tests it moved some heavy elements' by next to nothing, and Bi's in Bi₂Se₃ by over half.", "The line was fitted to shifts from −1.47 to +2.45 mm/s, so one outside that range may be further off."], "structure": {"cell": {"a": 4.557, "c": 8.401}, "sites": [["La", "1a", 0, 0, 0], ["La", "1a", 0, 0, 0.4806], ["Au", "1b", "1/3", "2/3", 0.2297], ["Au", "1c", "2/3", "1/3", 0.7124], ["Sn", "1b", "1/3", "2/3", 0.7586], ["Si", "1c", "2/3", "1/3", 0.252]], "relaxed_in": "r²SCAN", "starting_structure": "a calculated one from the Open Quantum Materials Database"}, "values": {"sites": {"Au1": {"isomer_shift_mm_per_s": null, "quadrupole_splitting_mm_per_s": 4.09, "Vzz_1e21_V_per_m2": 38.6, "asymmetry": 0, "Vzz_axis": "along c"}, "Au2": {"isomer_shift_mm_per_s": null, "quadrupole_splitting_mm_per_s": 4.39, "Vzz_1e21_V_per_m2": 41.4, "asymmetry": 0, "Vzz_axis": "along c"}}}, "ground_state": {"method": "r²SCAN", "program": "dft", "energy_above_hull_meV_per_atom": 45, "magnetic_order": "none"}, "notes_on_the_results": {"notes": ["The parameters are for atoms at rest. Velocities are for the γ ray of 77.3 keV. The splitting has the sign of eQVzz, for the ground level's tabulated quadrupole moment Q of +547 mb (Stone, IAEA, INDC(NDS)-0833, 2021). A site's number counts its element's sites in the structure's order.", "At Au1 the isomer shift comes out as +3.95 mm/s.", "At Au2 the isomer shift comes out as +4.12 mm/s.", "By Löwdin's projections in the DFT code, Au1's d orbitals hold 9.56 electrons, and dxy + dx²−y² − (dxz + dyz)/2 − dz² is −0.08, with z along the axis of Vzz; Au2's d orbitals hold 9.60 electrons, and dxy + dx²−y² − (dxz + dyz)/2 − dz² is −0.06, with z along the axis of Vzz. These counts move charge from anions to cations, so they compare only between sites with like neighbours, and to about 0.03 electron. A positive imbalance makes Vzz more positive, but uneven p orbitals, which aren't counted, often outweigh it.", "The isomer shift is against a source in Pt, from the density at the nucleus by a straight line that is fitted to the measured shifts of 12 sites. It misses those by nearly a fifth of their range, so the shift isn't given as a value."]}, "run_times": {"this_property": ["r²SCAN single point with electric field gradients (6 atoms, 3,087 k-points): 3.4 min on 4 vCPUs (Intel Xeon).", "r²SCAN single point with electric field gradients on a coarser k-mesh as a check (6 atoms, 1,536 k-points): 82 s on 4 vCPUs (Intel Xeon).", "r²SCAN single point (6 atoms, 726 k-points): 37 s on 4 vCPUs (AMD EPYC).", "Together these used 21 vCPU-minutes."]}}